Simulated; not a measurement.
{"formula": "LaAgSnSe3", "space_group": "Cmcm", "property": "Mössbauer parameters", "of": {"nucleus": "119Sn"}, "method": {"name": "r²SCAN+rVV10", "program": "dft", "known_error": "In our tests its isomer shifts missed 27 measured ones by 0.12 mm/s on average, and its splittings were typically a quarter off, and too large for tin(II)."}, "notes": ["The parameters are for atoms at rest. Velocities are for the γ ray of 23.87 keV. The splitting has the sign of eQVzz, for the excited level's tabulated quadrupole moment Q of −132 mb (Stone, IAEA, INDC(NDS)-0833, 2021).", "The isomer shift is against CaSnO₃ or SnO₂, from the density at the nucleus by a straight line that is fitted to the measured shifts of 27 sites. How well it ranks similar crystals hasn't been tested.", "Spin–orbit coupling is left out, which can move the gradients at and beside Sn. In our tests it moved some heavy elements' by next to nothing, and Bi's in Bi₂Se₃ by over half.", "The remaining notes are on the crystal's structure and ground state.", "r²SCAN+rVV10 puts Cu's and Ag's filled d levels too high, so such a compound's gap is typically 0.6 to 1.1 eV too narrow, and can close."], "values": {"sites": {"Sn": {"isomer_shift_mm_per_s": 3.93, "quadrupole_splitting_mm_per_s": 0.38, "Vzz_1e21_V_per_m2": -4.18, "asymmetry": 0.79, "Vzz_axis": "along a"}}}, "structure": {"cell": {"a": 4.206, "b": 13.524, "c": 11.108}, "sites": [["Ag", "4c", 0, 0.4759, 0.25], ["La", "4a", 0, 0, 0], ["Sn", "4c", 0, 0.7624, 0.25], ["Se", "4c", 0, 0.0978, 0.25], ["Se", "8f", 0, 0.3516, 0.0696]], "relaxed_in": "r²SCAN+rVV10", "starting_structure": "a calculated one from the Open Quantum Materials Database"}, "ground_state": {"method": "r²SCAN+rVV10", "program": "dft", "energy_above_hull_meV_per_atom": 126, "magnetic_order": "none"}, "notes_on_the_results": {"notes": ["By Löwdin's projections, Sn's valence shell holds 1.94 s and 1.56 p electrons, of which the p orbital along the axis of Vzz holds 0.55 electrons, and the two across it 0.51 each on average. These counts move charge from anions to cations, so they compare only between sites with like neighbours, and to about 0.03 electron. In our tests an imbalance of under 0.2 electron followed the gradient poorly. In a few test crystals an s electron was worth about +3.6 mm/s of shift, and a p electron −0.4."]}, "run_times": {"this_property": ["r²SCAN+rVV10 single point with electric field gradients (12 atoms, 144 k-points): 62 s on 4 vCPUs (Intel Xeon).", "r²SCAN+rVV10 single point (12 atoms, 144 k-points): 82 s on 4 vCPUs (Intel Xeon).", "Together these used 9.6 vCPU-minutes."]}}